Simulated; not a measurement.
{"formula": "CsK2Ag2Cl7", "space_group": "I4/mmm", "property": "electric field gradients and quadrupole couplings", "method": {"name": "r²SCAN+rVV10", "program": "dft", "known_error": "In our tests on 74 crystals, 83 quadrupole couplings of various elements lay typically 10% from the measured ones, and within 25% four times in five, though small ones can be far off."}, "notes": ["The gradients are for atoms at rest. Vzz is the tensor's principal value of largest size. A coupling is the size of eQVzz/h, for the isotope's tabulated quadrupole moment Q (Stone, IAEA, INDC(NDS)-0833, 2021). A site's number counts its element's sites in the structure's order."], "caution": "Some of these results are doubtful; see the notes after them.", "structure": {"cell": {"a": 5.063, "c": 25.512}, "sites": [["Cs", "2a", 0, 0, 0], ["K", "4e", 0, 0, 0.1807], ["Ag", "4e", 0, 0, 0.4001], ["Cl", "2b", 0, 0, 0.5], ["Cl", "4e", 0, 0, 0.3006], ["Cl", "8g", 0, 0.5, 0.099]], "relaxed_in": "r²SCAN+rVV10", "starting_structure": "a calculated one from the Alexandria database"}, "values": {"sites": {"Cs": {"Vzz_1e21_V_per_m2": 0.79, "asymmetry": 0.0, "isotope": "133Cs", "quadrupole_coupling_size_MHz": 0.066, "highest_NQR_line_MHz": 0.014}, "K": {"Vzz_1e21_V_per_m2": -0.82, "asymmetry": 0.0, "isotope": "39K", "quadrupole_coupling_size_MHz": 1.19, "highest_NQR_line_MHz": 0.596}, "Ag": {"Vzz_1e21_V_per_m2": null}, "Cl1": {"Vzz_1e21_V_per_m2": 23.3, "asymmetry": 0.0, "Vzz_axis": "along c (towards a neighbouring Ag)", "isotope": "35Cl", "quadrupole_coupling_size_MHz": 46.0, "highest_NQR_line_MHz": 23.0}, "Cl2": {"Vzz_1e21_V_per_m2": 11.2, "asymmetry": 0.0, "Vzz_axis": "along c (towards a neighbouring Ag)", "isotope": "35Cl", "quadrupole_coupling_size_MHz": 22.1, "highest_NQR_line_MHz": 11.0}, "Cl3": {"Vzz_1e21_V_per_m2": 19.8, "asymmetry": 0.06, "Vzz_axis": "at right angles to c (towards a neighbouring Ag)", "isotope": "35Cl", "quadrupole_coupling_size_MHz": 39.2, "highest_NQR_line_MHz": 19.6}}}, "ground_state": {"method": "r²SCAN+rVV10", "program": "dft", "energy_above_hull_meV_per_atom": 11, "magnetic_order": "none"}, "notes_on_the_results": {"notes": ["In 10²¹ V/m², Vzz comes out as −1.23 (asymmetry 0.00) at Ag. That isn't given as a value, since it changes much with the k-points.", "By Löwdin's projections, Cl1's p orbital along the axis of Vzz holds 1.61 electrons, and the two across it 1.90 each on average; Cl2's p orbital along the axis of Vzz holds 1.76 electrons, and the two across it 1.95 each on average; Cl3's p orbital along the axis of Vzz holds 1.66 electrons, and the two across it 1.93 each on average. These counts move charge from anions to cations, so they compare only between sites with like neighbours, and to about 0.03 electron. In our tests such counts followed large changes of a gradient, but not always those of about 10%.", "At Cs and K, a coarser mesh of k-points may change the gradient by up to a quarter, or by 0.04 × 10²¹ V/m² where it is small.", "The remaining notes are on the crystal's structure and ground state.", "By the formula's charges, there are holes on its Ag or its anions, which r²SCAN+rVV10 may spread too far. So the real crystal may have moments or a gap, as most other salts with such holes do in our calculations."]}, "run_times": {"this_property": ["r²SCAN+rVV10 single point with electric field gradients, 2 runs (12 atoms): 12 s (288 k-points) and 16 s (675 k-points) on 16 vCPUs (Intel Xeon).", "r²SCAN+rVV10 single point (12 atoms, 288 k-points): 9 s on 16 vCPUs (AMD EPYC).", "Together these used 9.9 vCPU-minutes."]}}